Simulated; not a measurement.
{"formula": "C6H12Cl2GeSe2", "space_group": "Cmc2_1", "property": "piezoelectric response", "method": {"name": "r²SCAN+rVV10, from the Berry phases and stresses of strained cells, the Born charges and the vibrations at Γ, at 0 K, with the response to a field in r²SCAN", "program": "dft", "known_error": "In our tests of r²SCAN on three crystals like wurtzite, d₃₃ was 2 to 20% from the measured one, and a soft crystal's coefficients, or those whose electrons' and atoms' parts largely cancel, can be much further off."}, "notes": ["The H nuclei's zero-point motion is left out, and can change the response greatly where a hydrogen bond is short or a group of atoms turns easily.", "The coefficients are the independent ones of one domain, in Voigt's notation, with x along a and y in the plane of a and b. e is for a held strain, and d for a free crystal. Both change sign in the inverted crystal.", "The remaining notes are on the crystal's structure and ground state.", "The gap in r²SCAN+rVV10 is typically 20 to 30% too narrow, by our tests."], "caution": "Some of these results are doubtful; see the notes after them.", "values": {"largest_longitudinal_e_C_per_m2": null, "largest_longitudinal_d_pC_per_N": null, "largest_shear_d_pC_per_N": null, "size_of_hydrostatic_d_pC_per_N": null, "largest_longitudinal_g_mV_m_per_N": null, "largest_thickness_coupling_k2_percent": null, "largest_shear_thickness_coupling_k2_percent": null, "largest_clamped_film_e31f_C_per_m2": null, "largest_harvesting_figure_GPa": null, "e_C_per_m2": null, "d_pC_per_N": null}, "structure": {"cell": {"a": 8.985, "b": 11.466, "c": 10.561}, "sites": [["Ge", "4a", 0, 0.0764, -0.003], ["C", "4a", 0, 0.2236, 0.5844], ["C", "4a", 0, 0.4255, 0.2939], ["C", "8b", 0.1446, 0.3796, 0.3491], ["C", "8b", 0.1447, 0.2846, 0.6169], ["H", "4a", 0, 0.1423, 0.6398], ["H", "4a", 0, 0.1959, 0.4852], ["H", "4a", 0, 0.4017, 0.1932], ["H", "4a", 0, 0.4791, 0.7974], ["H", "8b", 0.1504, 0.2845, 0.3481], ["H", "8b", 0.1475, 0.3112, 0.716], ["H", "8b", 0.2394, 0.2274, 0.5983], ["H", "8b", 0.2389, 0.413, 0.2948], ["Se", "8b", 0.1866, 0.4297, 0.5239], ["Cl", "4a", 0, 0.0931, 0.2169], ["Cl", "4a", 0, 0.2727, 0.9522]], "relaxed_in": "r²SCAN+rVV10", "starting_structure": "a measured one from the Crystallography Open Database"}, "ground_state": {"method": "r²SCAN+rVV10", "program": "dft", "energy_above_hull_meV_per_atom": 98, "magnetic_order": "none"}, "notes_on_the_results": {"notes": ["The numbers that follow are only as calculated, and are too unsure to count as results. With the atoms free, the lowest eigenvalue of the elastic constants, which counts a shear's constant twice, is 0.4 GPa. That rests on soft vibrations, a small error in which would change it greatly, so the calculation can't tell whether the crystal is mechanically stable.", "Piezoelectric stress coefficients, with x along a and y in the plane of a and b: e₁₅ = −0.01, e₂₄ = 0.02, e₃₁ = −0.07, e₃₂ = 0.00 and e₃₃ = 0.18 C/m². Strain coefficients, for a free crystal, as calculated but too unsure to count: d₁₅ = −1.3, d₂₄ = 2.2, d₃₁ = −2.5, d₃₂ = −4.6 and d₃₃ = 9.7 pC/N.", "Elastic constants, with the atoms free and no field: C₁₁ = 49.7, C₁₂ = 2.0, C₁₃ = 6.4, C₂₂ = 17.1, C₂₃ = 8.2, C₃₃ = 24.0, C₄₄ = 7.4, C₅₅ = 4.7 and C₆₆ = 0.2 GPa.", "The longitudinal e is largest in size along c, at +0.18 C/m². Of that, −0.17 comes from the electrons with the atoms held, and +0.35 from the atoms' shifts, to which the vibration at 266 cm⁻¹ (65% Cl and 35% Ge, by kinetic energy) gives +0.27.", "A plate's most nearly longitudinal thickness vibration has a coupling k² of up to 3.5%, with the plate's normal along c. Along it, the static permittivity with the cell held is 4.2, and the stiffness against stretching is 24 GPa. A shear thickness vibration's k² is up to 1.8%, with the normal along (x, y, z) = (0.55, 0.00, 0.83). Its motion is along (x, y, z) = (−0.70, 0.00, 0.71), with an e of 0.11 C/m² in size and a stiffness at zero field of 13.2 GPa. The static permittivity along that normal is 5.9.", "In a film that its substrate holds in the plane, the transverse coefficient e₃₁,f, which is the charge on its faces for a stretch in the plane, is up to 0.12 C/m² in size, with the film's normal along c. With that normal, e₃₁,f is −0.12 C/m² for a stretch along (x, y, z) = (1.00, 0.00, 0.00), against −0.07 for one across that. Of the −0.12, +0.03 comes from the electrons with the atoms held, and −0.15 from the atoms' shifts. The harvesting figure e₃₁,f²/ε is up to 0.39 GPa, with the normal along c, where the film's relative permittivity is 4.3.", "The strain coefficients d are too unsure to count one by one, since together they would change by more than a quarter with C₁₁, C₂₂, … C₆₆ each 1 GPa stiffer and the vibrations stiffer by their likely error. Most of that change comes from the vibrations, the lowest of which is at 30 cm⁻¹. So stiffened, the largest shear coefficient would be 7.5 pC/N. The largest longitudinal d is less sensitive, and is 9.7 pC/N in size, with the field along c. A plate's largest voltage coefficient g is less sensitive, and is 250 mV m/N in size, with the field along c. The hydrostatic coefficient, which is the polarisation that an equal pressure on all sides gives, is less sensitive, and is 2.5 pC/N in size. The least principal strain coefficient for a field along the polar axis is too unsure to count as a result, since a small error in the forces would change it by more than a quarter.", "Those oversensitive figures came out as follows: the largest shear coefficient 10.6 pC/N and the least principal strain coefficient −4.6 pC/N.", "The lowest vibration at Γ, at 30 cm⁻¹, is too near zero to tell whether the crystal would distort."]}, "run_times": {"this_property": ["r²SCAN+rVV10 finite-difference Γ-point phonons with their ground state (46 atoms, 32 k-points): 6.8 min on 16 vCPUs (AMD EPYC).", "r²SCAN DFPT permittivity and Born charges with their ground state (46 atoms, 32 k-points, further k-points of its own for the field's response): 7 s on one H100 GPU.", "r²SCAN+rVV10 single point with Berry-phase polarisation, 7 runs (46 atoms, 48 k-points): 16 to 37 s each on 16 vCPUs, summing to 2.7 min.", "Together these used 2.5 vCPU-hours and 7 s of an H100."]}}